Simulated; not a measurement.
{"formula": "CuScW2O8", "space_group": "P-1", "property": "elastic stiffness", "method": {"name": "r²SCAN, from the stresses under strains of about 1% with the atoms relaxed, at 0 K", "program": "dft", "known_error": "In our tests of r²SCAN on semiconductors and insulators without moments, the bulk modulus was typically 6% from the measured one (167 crystals), and the shear modulus 4%, mostly too high (57)."}, "notes": ["The constants are the independent ones, in Voigt's notation, with x along a and y in the plane of a and b.", "The first three moduli are a polycrystal's, as Hill's means of Reuss's and Voigt's bounds, and they give the sound speeds and the Debye temperature. The hydrostatic bulk modulus is a single crystal's, in the limit of zero pressure. The minimum conductivity is Cahill's estimate of what vibrations alone would carry in the same solid fully disordered, at high temperature, and isn't the crystal's.", "An elastically stable crystal can still have unstable vibrations.", "The values leave out spin–orbit coupling.", "The remaining notes are on the crystal's structure and ground state.", "r²SCAN binds monovalent Cu in oxides too weakly against divalent Cu and the metal, by about 0.1 eV for each Cu atom in our test against measurement. So it makes Cu₂O unstable against CuO and Cu, though the real one is stable.", "r²SCAN puts Cu's and Ag's filled d levels too high, so such a compound's gap is typically 0.8 to 1.5 eV too narrow, and can close."], "values": {"bulk_modulus_GPa": 115, "shear_modulus_GPa": 58.9, "young_modulus_GPa": 151, "poisson_ratio": 0.28, "elastically_stable": true, "elastic_constants_GPa": {"C11": 207, "C12": 59.7, "C13": 118, "C22": 149, "C23": 84.7, "C33": 267, "C44": 52.5, "C55": 81.3, "C66": 58.2, "C14": 11.2, "C15": -9.4, "C16": -27.0, "C24": 18.8, "C25": -16.4, "C26": -11.3, "C34": 17.2, "C35": -34.2, "C36": -20.0, "C45": -5.2, "C46": -14.8, "C56": -0.7}, "density_g_per_cm3": 7.02, "hydrostatic_bulk_modulus_GPa": 103, "bulk_modulus_bounds_GPa": [103, 128], "shear_modulus_bounds_GPa": [55.3, 62.4], "universal_anisotropy_index": 0.89, "bulk_over_shear_modulus": 1.96, "young_moduli_along_x_y_z_GPa": [145, 115, 173], "linear_compressibilities_along_x_y_z_per_TPa": [3.08, 5.45, 1.2], "longitudinal_sound_speed_km_per_s": 5.25, "transverse_sound_speed_km_per_s": 2.9, "mean_sound_speed_km_per_s": 3.23, "debye_temperature_K": 421, "minimum_lattice_thermal_conductivity_W_per_m_K": 1.2}, "structure": {"cell": {"a": 4.983, "b": 5.815, "c": 5.874, "alpha": 69.3, "beta": 65.46, "gamma": 89.54}, "sites": [["Cu", "1a", 0, 0, 0], ["Sc", "1e", 0.5, 0.5, 0], ["W", "2i", 0.2581, 0.8197, 0.4863], ["O", "2i", 0.1678, 0.1767, 0.2967], ["O", "2i", 0.2521, 0.6954, 0.251], ["O", "2i", 0.2784, 0.5617, 0.7531], ["O", "2i", 0.343, 0.0324, 0.7026]], "relaxed_in": "r²SCAN", "starting_structure": "a calculated one from the Alexandria database"}, "ground_state": {"method": "r²SCAN", "program": "dft", "energy_above_hull_meV_per_atom": 28, "magnetic_order": "none"}, "notes_on_the_results": {"notes": ["The remaining notes are on the crystal's structure and ground state.", "Another structure of this formula, one from the Materials Project in space group C2/c, lies 26 meV per atom below the crystal."]}, "run_times": {"this_property": ["r²SCAN relaxation in a fixed cell for the elastic constants, 13 runs (12 atoms, 150 k-points): from 6 s (2 steps) to 21 s (6 steps) on 16 vCPUs (AMD EPYC), summing to 3.4 min."]}}